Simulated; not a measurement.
{"material": "amorphous Zn₆₆Si₂₅W₉ oxide", "family": "amorphous oxide semiconductors", "design": {"base": "Zn", "second": "W", "second_percent": 9, "third": "Si", "third_percent": 25, "fourth": null, "fourth_percent": 0}, "nominal_atomic_percent": {"O": 58.85, "Si": 10.29, "W": 3.7, "Zn": 27.16}, "method": "The learned potential PET-MAD-S 1.6 cooled 6 melts of about 100 atoms (starting temperature 3500 to 4000 K) at 77 to 87 K/ps, with its pressure corrected to DFT's, to 45% of their starting temperature, and then to 300 K in a few ps. r²SCAN+rVV10 then relaxed each glass's atoms and volume at 0 K. Springs kept the hot anions from pairing. So fast a quench leaves more disorder than a real glass has, and the composition may really crystallise or unmix. VASP then calculated the cells in r²SCAN+rVV10 at one k-point, without spin. A cell counts as relaxed if no force is over 0.15 eV/Å. A learned potential proposes how the ions follow a strain or a field, and directions in which it slides are pinned. That can leave one cell's modulus a fifth too high. The moduli are Voigt's averages, an upper bound. Neighbours are counted within 1.32 times the cation's usual distance to its three nearest anions, and their means are over the cations. The mean bond length averages each kind of bond's median. The formation energy is from the elements' crystals and molecules, whose runs had their own cutoff and k-meshes, with no correction. The electrons' responses are plain r²SCAN's. The spectrum is of independent electrons on a finer mesh, with the empty bands raised by HSE06's shift. Tauc's line is fitted where α is 30,000 to 200,000 per cm, and no gap is given where it ends well below the cells' lowest transitions. The index is at 633 nm, from ε∞ in a finite field, with that spectrum's dispersion.", "check_against_measurements": {"summary": "Against measurements on dense films and bulk glasses of oxides and oxynitrides, this method's mean error, and its root-mean-square error in a change, were: density 1% low and 5% (45 cases); Young's modulus 18% low and 21% (29 cases); index 1% high and 3% (34 cases); dielectric constant κ 3% low and 37% (76 cases); Tauc gap 13% low and 23% (31 cases, and 1 with no value). Over amorphous materials of all sorts, they were 1% high and 2% for 50 bond lengths, and 1% high and 13% for 53 coordination numbers. No formation energy or thermal conductivity was compared.", "properties": {"density": {"bar": "met", "least_change_taken_as_resolved": "12%"}, "Young's modulus": {"bar": "missed, with an error in a change of 21% (23% among films), against a bar of 11% and 64% for predicting no change", "least_change_taken_as_resolved": "26%"}, "refractive index": {"bar": "missed, with an error in a change of 4.1% among films, against a bar of 3.5% and 19% for predicting no change", "least_change_taken_as_resolved": "7%"}, "dielectric constant κ": {"bar": "missed, with an error in a change of 37% (45% among films), against a bar of 15% and 90% for predicting no change", "least_change_taken_as_resolved": "57%"}, "mean bond length": {"bar": "missed, with an error in a change of 2.7% among films, against a bar of 2% and 22% for predicting no change", "least_change_taken_as_resolved": "4%"}, "mean coordination number": {"bar": "missed, with an error in a change of 13% (15% among films), against a bar of 10% and 69% for predicting no change", "least_change_taken_as_resolved": "17%"}}}, "density_g_per_cm3": {"mean": 4.681, "standard_error": 0.054, "cells": 6}, "youngs_modulus_gpa": {"mean": 71.436, "standard_error": 3.482, "cells": 6}, "refractive_index": {"mean": 1.795, "standard_error": 0.01, "cells": 4}, "static_dielectric_constant": {"mean": 9.56, "standard_error": 0.523, "cells": 4}, "mean_coordination": {"mean": 4.263, "standard_error": 0.028, "cells": 6}, "mean_bond_length_angstrom": {"mean": 1.887, "standard_error": 0.004, "cells": 6}, "formation_energy_ev_per_atom": {"mean": -2.097, "standard_error": 0.01, "cells": 6}, "reuss_lower_bound_on_youngs_modulus_gpa": 64.047, "neighbours": {"O": {"Si": {"number": 0.703, "median_distance_angstrom": 1.63}, "W": {"number": 0.312, "median_distance_angstrom": 1.832}, "Zn": {"number": 1.969, "median_distance_angstrom": 1.987}}, "Si": {"O": {"number": 4.0, "median_distance_angstrom": 1.63}}, "W": {"O": {"number": 5.0, "median_distance_angstrom": 1.832}}, "Zn": {"O": {"number": 4.264, "median_distance_angstrom": 1.987}}}, "notes_on_the_results": {"remarks": ["HSE06's highest filled and lowest empty levels at Γ, which may be a defect's, lie 3.68, 3.71, 4.01, 3.76 eV apart in the cells. It puts the six levels on each side of the gap 1.21 eV further apart, on average, than r²SCAN does.", "No Tauc gap is given, since the fitted line ends below the cells' lowest transitions.", "The cells' own indices are 1.803, 1.777, 1.781, 1.819, and those cells' mean density is 4.617 g/cm³."]}, "run_times": ["melt and quench on the learned potential PET-MAD-S 1.6 (with VASP's single points, to correct its pressure), 6 runs (99 to 102 atoms): 1,779 to 3,825 s each on 16 vCPUs (AMD EPYC, Intel Xeon).", "r²SCAN+rVV10 relaxation in VASP, 6 runs (99 to 102 atoms): 802 to 5,619 s each on 16 vCPUs (AMD EPYC, Intel Xeon).", "r²SCAN response to a field in VASP, 4 runs (99 to 100 atoms): 3,057 to 4,876 s each on 16 vCPUs (AMD EPYC).", "r²SCAN+rVV10 force constants in VASP, 4 runs (99 to 100 atoms): 1,107 to 1,481 s each on 16 vCPUs (AMD EPYC).", "r²SCAN+rVV10 elastic constants in VASP, 6 runs (99 to 102 atoms): 1,733 to 2,941 s each on 16 vCPUs (AMD EPYC).", "HSE06 levels in VASP, 4 runs (99 to 100 atoms): 204 to 472 s each on 16 vCPUs (AMD EPYC, Intel Xeon).", "r²SCAN optical spectrum in VASP, 4 runs (99 to 100 atoms): 972 to 1,778 s each on 16 vCPUs (AMD EPYC, Intel Xeon).", "r²SCAN response to a field in VASP (again, by damped steps, as the Born charges had missed their sum rule) (100 atoms): 4,280 s on 16 vCPUs (AMD EPYC)."]}